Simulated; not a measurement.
{"formula": "Zr6MoRh", "space_group": "I4/mmm", "property": "optical response and colour of a metal", "method": {"name": "r²SCAN", "program": "dft", "known_error": "In our tests on 21 metals, its reflectance near 633 nm missed the measured one by 4 percentage points in the median, but by 19 to 28 in copper, TiN and AuAl₂, and in an earlier test by 38 in VN."}, "notes": ["The spectrum is that of independent particles, without local fields or spin–orbit coupling. The free electrons' damping isn't calculated, but taken as 0.1 eV. The transitions between bands are smeared by 0.1 eV, and their lifetimes, which would smooth peaks and dips, are left out.", "A reflectance is a flat surface's at normal incidence, and the colour is that of its mirror reflection in daylight. They and ε are means over polarisations. The film is free-standing and has that mean ε, and the sunlight is AM1.5G. The sphere is far smaller than the wavelength, and a value for a range is a mean over photon energy.", "The lowest plasmon is taken as the first energy at which ε₁ rises through zero with an ε₂ under 2, or under 5 if that zero is sharp. The strongest peak of energy loss can lie far higher. Over 8 eV ε₁ often grazes zero, so the plasmon can be many eV wide, and another zero could have counted. Its energy hasn't been tested against measurement."], "structure": {"cell": {"a": 4.69, "c": 14.921}, "sites": [["Zr", "4e", 0, 0, 0.2434], ["Zr", "8g", 0, 0.5, 0.1084], ["Mo", "2a", 0, 0, 0], ["Rh", "2b", 0, 0, 0.5]], "relaxed_in": "r²SCAN", "starting_structure": "a calculated one from the Alexandria database"}, "values": {"unscreened_plasma_energy_of_free_electrons_eV": 4.0, "least_unscreened_plasma_energy_over_polarisations_eV": 3.08, "polarisation_of_plasmon_and_onset": "across c", "lowest_plasmon_eV": 16.45, "interband_onset_eV": null, "reflectance_percent": {"450 nm": 56, "550 nm": 58, "633 nm": 57, "650 nm": 56}, "permittivity_at_633_nm": {"ε1": 2.0, "ε2": 26}, "interband_ε2": {"0.5 eV": 117, "0.75 eV": 66, "1 eV": 43, "1.25 eV": 26, "1.5 eV": 25, "2 eV": 26, "3 eV": 18, "5 eV": 9.8}, "colour_CIELAB": {"L*": 81, "a*": -2, "b*": 1, "C*": 2}, "sunlight_absorbed_by_an_opaque_piece_percent": 37, "daylight_through_a_10_nm_film_percent": 17, "width_of_hyperbolic_range_eV": 0.0, "absorption_of_a_small_sphere_in_water_um2_per_um3": {"400 to 700 nm": 12, "700 to 1350 nm": 5.0}, "mean_interband_ε2_from_800_to_2500_nm": 50}, "ground_state": {"method": "r²SCAN", "program": "dft", "energy_above_hull_meV_per_atom": 48, "magnetic_order": "none"}, "notes_on_the_results": {"notes": ["The free electrons' plasma energy is 4.00 eV (4.4 across c and 3.1 along c). The plasmon is given for light polarised across c, where the crystal conducts best. That polarisation's ε₁ first rises through zero at 1.78 eV, but with an ε₂ of 23 that is too damped to count as a plasmon. The lowest zero that is sharp, or has little loss, is the plasmon at 16.45 eV.", "For light polarised across c, the ε₂ of the transitions between bands is already over 1 at 0.3 eV, the lowest energy that is looked at, so no onset is given. A clear window, in which it stays under 1 just above the plasmon, is looked for only where the plasmon lies under 5 eV.", "The absorption of a small sphere of it in water has no strong, clear peak between 0.5 and 5 eV, but rises to 54 μm² per μm³ by 5 eV. The sphere's plasmon needs ε₁ near −3.5 and a small ε₂.", "From 1.49 eV to 1.78 eV, ε₁ is negative for one polarisation and positive for another. But to count as hyperbolic it has to be larger in size than ε₂ in both, and no such range is 0.05 eV wide. Within that stretch it comes nearest at 1.60 eV, where ε is −4.8 + 25i across c and 4.3 + 22i along c."]}, "run_times": {"this_property": ["r²SCAN single point with independent-particle optics (8 atoms, 400 k-points, 200-point k-mesh for the optics, 142 bands, k·p interpolation between the k-points): 44 s on 4 vCPUs (AMD EPYC)."]}}